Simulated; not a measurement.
{"material": "Pm-3n W(100) on Fm-3m LuS(100)", "family": "joints between two conductors", "design": {"substrate": "LuS", "film": "W Pm-3n", "fit": 1}, "method": "One abrupt interface between two stoichiometric slabs in vacuum, at 0 K, with the film strained to the substrate. Indices are on the axes of each space group's standard setting. Each crystal was relaxed beforehand in r²SCAN+rVV10 in VASP. The learned potential PET-MAD ranked its faces and endings, and with D3 chose the arrangement, and but for magnetic metals and some other magnets set the film's thinning and inner displacements and each slab's far face, which DFT holds as they are. r²SCAN+rVV10 in our DFT code (PAW, 480 eV, dipole correction) relaxed up to 6 Å on each side of the interface, and the same atoms of each slab alone, for up to three pairs of endings. The values are those of the pair with the highest work of separation less the cost of its two cuts, which is the potential's less what the bare slabs gain in DFT.", "check_against_measurements": {"summary": "The works were compared with published values for 30 pairs. The 6 pairs of solid elements, whose values rest on estimated surface energies, were 0.27 J/m² off (root mean square), but the 24 of a metal on a carbide, nitride or boride, mostly measured as liquid drops and then raised by 28% (the median by which the solid metals' calculated surface energies exceed their liquids' measured surface tensions), were 1.3 J/m² too high on average, and their differences hardly beat predicting none (1.15 against 1.26 J/m²). The work functions of 41 faces, nearly all of elements, were 0.31 eV off, and 0.11 eV too low on average. Works between other compounds, and the distance, are unchecked. About a fifth of the library was added after this comparison: most of its magnets, ordered alloys and semimetals, every crystal of over 24 atoms, and those with Pr, Nd or a noble gas.", "properties": {"work of separation": {"bar": "missed, with an error in a change of 1.18 J/m², against a bar of 0.45 and 1.44 for predicting no change", "least_change_taken_as_resolved": "1.45 J/m²"}, "contact potential": {"bar": "missed, with an error in a change of 0.41 eV, against a bar of 0.30 and 0.82 for predicting no change", "least_change_taken_as_resolved": "0.45 eV"}}}, "known_limit": "Where our DFT code holds a lanthanide's 4f shell in the core, it uses pslibrary's PAW files with an added f projector. That projector was set by agreement with VASP, so a repeat in VASP isn't wholly independent.", "warnings": ["The 4f electrons of Lu are held in the core, as for a trivalent atom, by pslibrary's PAW files with an added f projector that was set by agreement with VASP.", "Nothing tests how far the two crystals would react in time, or whether this interface could be grown. Other faces, endings or oxygen contents can give very different values."], "substrate": {"formula": "LuS", "space_group": "Fm-3m", "lattice_lengths_A": [5.339, 5.339, 5.339], "face": "(100)", "cells_in_the_ending": 1, "outer_planes_before_relaxing": "LuS, LuS at 2.7 Å", "on_the_relaxed_bare_face": "each element's outermost atom lies at a depth of 0.0 Å for S and 0.4 Å for Lu", "bare_work_function_eV": 2.41}, "film": {"formula": "W", "space_group": "Pm-3n", "lattice_lengths_A": [5.037, 5.037, 5.037], "face": "(100)", "cells_in_the_ending": 1, "outer_planes_before_relaxing": "W₃, W at 1.3 Å, W₃ at 2.5 Å", "note": "The lattice lengths are the unstrained crystal's, and the bare levels the strained film's.", "bare_work_function_eV": 5.09}, "fit": "5 cells of W(100) on 9 of LuS(100), with [02-1] along [011], in 128.3 Å² and 190 atoms; the film is strained by +0.6% and +0.6% in the plane and −0.2% along its normal", "values": {"work_of_separation_J_per_m2": 2.46, "shortest_distance_across_A": 2.6, "contact_potential_eV": 2.68}, "standard_errors": {}, "definitions": {"work_of_separation_J_per_m2": "The energy to part the interface into two relaxed slabs, with the film still strained.", "shortest_distance_across_A": "The shortest distance between an atom of the substrate and one of the film.", "contact_potential_eV": "The film's work function less the substrate's, on the bare faces that join."}, "search": ["the learned potential PET-MAD, with D3's dispersion, relaxed 32 placings of 2 pairs of endings, and has a work of separation of 2.60 J/m² for this one", "LuS ends, before relaxing and in one cell of its face, in LuS, LuS at 2.7 Å", "W ends, before relaxing and in one cell of its face, in W₃, W at 1.3 Å, W₃ at 2.5 Å"], "other_endings": ["in the same DFT with W ending in W, W₃ at 1.3 Å, W at 2.5 Å, which ranks 0.07 J/m² behind: contact potential +2.00 eV and work of separation 2.36 J/m², with a bare work function of 4.41 eV for W and W–S nearest across (its joined cell's furthest atom, of Lu, moved 1.24 Å; less sure, for a rearranged joined cell)"], "bonding": "shortest distance across 2.60 Å (W–S, the film's atom first); contacts within 1.17 times their covalent radii and 0.7 Å of both atoms' shortest: W–S 7.8 per nm² at 2.60–3.05 Å, W–Lu 20.3 per nm² at 2.80–3.57 Å", "structure": {"cell_A": [[11.327, 0.0, 0.0], [0.0, 11.327, 0.0], [0.0, 0.0, 38.4]], "symbols": "Lu S Lu S Lu S Lu S Lu S Lu S Lu S Lu S Lu S Lu S Lu S Lu S Lu S Lu S Lu S Lu S Lu S Lu S Lu S Lu S Lu S Lu S Lu S Lu S Lu S Lu S Lu S Lu S Lu S Lu S Lu S Lu S Lu S Lu S Lu S Lu S Lu S Lu S Lu S Lu S Lu S Lu S Lu S Lu S Lu S W W W W W W W W W W W W W W W W W W W W W W W W W W W W W W W W W W W W W W W W W W W W W W W W W W W W W W W W W W W W W W W W W W W W W W W W W W W W W W W W W W W W W W W W W W W W W W W W W W W W", "substrate_atoms": 90, "positions_from_the_learned_potential_A": [[0.0, 11.32, 7.28], [1.89, 1.89, 6.95], [1.89, 1.89, 9.78], [11.33, 0.0, 9.84], [0.0, 0.0, 12.47], [1.89, 1.89, 12.47], [1.87, 1.88, 15.22], [0.01, 0.01, 15.22], [0.19, 11.12, 18.15], [1.78, 1.86, 18.04], [0.0, 3.77, 7.28], [1.89, 5.66, 6.95], [1.89, 5.66, 9.78], [11.33, 3.78, 9.84], [0.0, 3.78, 12.47], [1.89, 5.66, 12.47], [1.88, 5.65, 15.2], [11.32, 3.79, 15.22], [10.99, 4.03, 18.41], [1.76, 5.53, 17.97], [0.0, 7.55, 7.28], [1.89, 9.44, 6.95], [1.89, 9.44, 9.78], [11.33, 7.55, 9.84], [0.0, 7.55, 12.47], [1.89, 9.44, 12.47], [1.9, 9.43, 15.11], [0.01, 7.55, 15.12], [0.01, 7.59, 17.8], [2.07, 9.3, 17.7], [3.78, 11.32, 7.28], [5.67, 1.89, 6.95], [5.66, 1.89, 9.78], [3.78, 0.0, 9.84], [3.78, 0.0, 12.47], [5.66, 1.89, 12.47], [5.66, 1.89, 15.07], [3.77, 0.0, 15.16], [3.82, 11.3, 17.94], [5.67, 1.84, 17.63], [3.78, 3.77, 7.28], [5.67, 5.66, 6.95], [5.66, 5.66, 9.78], [3.78, 3.78, 9.84], [3.78, 3.78, 12.47], [5.66, 5.66, 12.47], [5.65, 5.66, 15.21], [3.76, 3.77, 15.11], [3.7, 3.65, 17.74], [5.65, 5.57, 17.96], [3.78, 7.55, 7.28], [5.67, 9.44, 6.95], [5.66, 9.44, 9.78], [3.78, 7.55, 9.84], [3.78, 7.55, 12.47], [5.66, 9.44, 12.47], [5.65, 9.44, 15.17], [3.78, 7.52, 15.22], [3.73, 7.23, 18.33], [5.68, 9.49, 17.84], [7.55, 11.32, 7.28], [9.44, 1.89, 6.95], [9.44, 1.89, 9.78], [7.55, 0.0, 9.84], [7.55, 0.0, 12.47], [9.44, 1.89, 12.47], [9.45, 1.9, 15.17], [7.56, 11.32, 15.09], [7.7, 0.1, 17.73], [9.5, 1.95, 17.83], [7.55, 3.77, 7.28], [9.44, 5.66, 6.95], [9.44, 5.66, 9.78], [7.55, 3.78, 9.84], [7.55, 3.78, 12.47], [9.44, 5.66, 12.47], [9.43, 5.68, 15.12], [7.55, 3.79, 15.15], [7.47, 3.73, 17.88], [9.29, 5.83, 17.73], [7.55, 7.55, 7.28], [9.44, 9.44, 6.95], [9.44, 9.44, 9.78], [7.55, 7.55, 9.84], [7.55, 7.55, 12.47], [9.44, 9.44, 12.47], [9.46, 9.45, 15.16], [7.53, 7.57, 15.2], [7.56, 7.78, 18.06], [9.51, 9.52, 17.81], [8.12, 8.83, 31.45], [7.0, 11.1, 30.48], [5.3, 8.84, 30.24], [6.43, 6.56, 30.24], [8.12, 8.83, 29.08], [5.86, 7.7, 27.81], [5.87, 10.54, 27.83], [3.59, 9.4, 27.83], [8.13, 8.84, 26.54], [6.99, 11.1, 25.31], [5.29, 8.84, 25.31], [6.42, 6.57, 25.31], [8.12, 8.82, 24.0], [5.85, 7.71, 22.84], [5.88, 10.52, 22.87], [3.56, 9.4, 22.85], [8.08, 8.71, 21.36], [6.84, 11.05, 20.44], [5.22, 8.83, 20.4], [6.45, 6.57, 20.48], [10.38, 4.3, 31.45], [9.26, 6.57, 30.48], [7.56, 4.31, 30.24], [8.7, 2.03, 30.24], [10.39, 4.3, 29.08], [8.12, 3.17, 27.81], [8.13, 6.01, 27.83], [5.85, 4.87, 27.83], [10.39, 4.3, 26.54], [9.26, 6.57, 25.31], [7.56, 4.31, 25.31], [8.69, 2.04, 25.31], [10.41, 4.3, 24.01], [8.18, 3.13, 22.87], [8.15, 6.0, 22.85], [5.84, 4.88, 22.85], [10.49, 4.3, 21.4], [9.32, 6.39, 20.17], [7.66, 4.25, 20.66], [8.78, 2.03, 20.34], [3.59, 6.57, 31.45], [2.46, 8.83, 30.48], [0.76, 6.58, 30.24], [1.9, 4.29, 30.24], [3.59, 6.57, 29.08], [1.33, 5.44, 27.81], [1.34, 8.27, 27.83], [10.38, 7.13, 27.83], [3.59, 6.57, 26.54], [2.46, 8.84, 25.31], [0.76, 6.57, 25.31], [1.89, 4.31, 25.31], [3.59, 6.58, 24.01], [1.35, 5.46, 22.81], [1.32, 8.28, 22.79], [10.38, 7.11, 22.81], [3.6, 6.71, 21.39], [2.3, 9.03, 20.14], [0.82, 6.6, 20.45], [2.08, 4.4, 20.44], [5.85, 2.04, 31.45], [4.73, 4.3, 30.48], [3.03, 2.05, 30.24], [4.16, 11.09, 30.24], [5.86, 2.04, 29.08], [3.59, 0.91, 27.81], [3.6, 3.74, 27.83], [1.32, 2.6, 27.83], [5.86, 2.04, 26.54], [4.73, 4.31, 25.31], [3.03, 2.04, 25.31], [4.16, 11.1, 25.31], [5.86, 2.05, 24.0], [3.56, 0.96, 22.9], [3.6, 3.77, 22.82], [1.32, 2.62, 22.78], [5.88, 2.07, 21.4], [4.89, 4.36, 20.31], [3.08, 2.08, 20.41], [4.09, 11.11, 20.72], [1.32, 11.1, 31.45], [0.2, 2.04, 30.48], [9.83, 11.11, 30.24], [10.96, 8.82, 30.24], [1.33, 11.1, 29.08], [10.39, 9.97, 27.81], [10.4, 1.48, 27.83], [8.12, 0.33, 27.83], [1.33, 11.1, 26.54], [0.19, 2.04, 25.31], [9.82, 11.1, 25.31], [10.95, 8.84, 25.31], [1.31, 11.11, 24.01], [10.37, 9.94, 22.84], [10.4, 1.47, 22.83], [8.13, 0.33, 22.84], [1.26, 11.08, 21.38], [0.35, 1.96, 20.29], [9.69, 11.04, 20.54], [10.81, 8.79, 20.46]], "relaxed_positions_A": [[0.0, 11.32, 7.28], [1.89, 1.89, 6.95], [1.89, 1.89, 9.78], [11.33, 0.0, 9.84], [0.0, 0.0, 12.47], [1.89, 1.89, 12.47], [1.86, 1.9, 15.22], [-0.02, 0.0, 15.2], [0.02, 11.19, 18.16], [1.74, 1.87, 18.01], [0.0, 3.77, 7.28], [1.89, 5.66, 6.95], [1.89, 5.66, 9.78], [11.33, 3.78, 9.84], [0.0, 3.78, 12.47], [1.89, 5.66, 12.47], [1.84, 5.63, 15.2], [11.28, 3.77, 15.23], [10.94, 3.96, 18.49], [1.72, 5.54, 18.06], [0.0, 7.55, 7.28], [1.89, 9.44, 6.95], [1.89, 9.44, 9.78], [11.33, 7.55, 9.84], [0.0, 7.55, 12.47], [1.89, 9.44, 12.47], [1.85, 9.41, 15.14], [0.0, 7.53, 15.15], [-0.05, 7.6, 17.86], [1.99, 9.34, 17.77], [3.78, 11.32, 7.28], [5.67, 1.89, 6.95], [5.66, 1.89, 9.78], [3.78, 0.0, 9.84], [3.78, 0.0, 12.47], [5.66, 1.89, 12.47], [5.59, 1.91, 15.06], [3.72, -0.01, 15.17], [3.76, 11.3, 17.97], [5.63, 1.83, 17.6], [3.78, 3.77, 7.28], [5.67, 5.66, 6.95], [5.66, 5.66, 9.78], [3.78, 3.78, 9.84], [3.78, 3.78, 12.47], [5.66, 5.66, 12.47], [5.6, 5.6, 15.18], [3.71, 3.77, 15.12], [3.71, 3.66, 17.79], [5.63, 5.58, 17.88], [3.78, 7.55, 7.28], [5.67, 9.44, 6.95], [5.66, 9.44, 9.78], [3.78, 7.55, 9.84], [3.78, 7.55, 12.47], [5.66, 9.44, 12.47], [5.61, 9.43, 15.11], [3.74, 7.51, 15.2], [3.75, 7.24, 18.48], [5.54, 9.36, 17.7], [7.55, 11.32, 7.28], [9.44, 1.89, 6.95], [9.44, 1.89, 9.78], [7.55, 0.0, 9.84], [7.55, 0.0, 12.47], [9.44, 1.89, 12.47], [9.4, 1.88, 15.13], [7.51, 11.31, 15.13], [7.51, -0.01, 17.87], [9.38, 1.87, 17.75], [7.55, 3.77, 7.28], [9.44, 5.66, 6.95], [9.44, 5.66, 9.78], [7.55, 3.78, 9.84], [7.55, 3.78, 12.47], [9.44, 5.66, 12.47], [9.43, 5.69, 15.13], [7.53, 3.78, 15.16], [7.42, 3.69, 17.94], [9.29, 5.8, 17.75], [7.55, 7.55, 7.28], [9.44, 9.44, 6.95], [9.44, 9.44, 9.78], [7.55, 7.55, 9.84], [7.55, 7.55, 12.47], [9.44, 9.44, 12.47], [9.47, 9.4, 15.05], [7.49, 7.53, 15.18], [7.51, 7.72, 18.07], [9.39, 9.48, 17.57], [8.28, 8.89, 31.57], [7.15, 11.16, 30.61], [5.45, 8.9, 30.37], [6.59, 6.62, 30.37], [8.28, 8.89, 29.2], [6.02, 7.76, 27.93], [6.03, 10.6, 27.96], [3.74, 9.46, 27.95], [8.28, 8.9, 26.67], [7.15, 11.16, 25.44], [5.45, 8.9, 25.44], [6.58, 6.63, 25.44], [8.27, 8.87, 24.11], [6.0, 7.76, 22.93], [6.02, 10.57, 23.01], [3.74, 9.45, 22.96], [8.26, 8.81, 21.45], [7.15, 11.15, 20.65], [5.47, 8.94, 20.45], [6.57, 6.62, 20.59], [10.54, 4.36, 31.57], [9.42, 6.63, 30.61], [7.72, 4.37, 30.37], [8.85, 2.09, 30.37], [10.55, 4.36, 29.2], [8.28, 3.23, 27.93], [8.29, 6.07, 27.96], [6.01, 4.93, 27.95], [10.55, 4.37, 26.67], [9.41, 6.63, 25.44], [7.72, 4.37, 25.44], [8.85, 2.1, 25.44], [10.56, 4.37, 24.1], [8.32, 3.23, 22.96], [8.29, 6.08, 22.96], [6.0, 4.94, 22.95], [10.62, 4.31, 21.5], [9.41, 6.56, 20.36], [7.78, 4.3, 20.7], [8.9, 2.08, 20.44], [3.75, 6.63, 31.57], [2.62, 8.89, 30.61], [0.92, 6.64, 30.37], [2.06, 4.35, 30.37], [3.75, 6.63, 29.2], [1.49, 5.5, 27.93], [1.5, 8.33, 27.96], [10.54, 7.19, 27.95], [3.75, 6.63, 26.67], [2.62, 8.9, 25.44], [0.92, 6.63, 25.44], [2.05, 4.37, 25.44], [3.74, 6.64, 24.09], [1.5, 5.51, 22.91], [1.49, 8.33, 22.92], [10.54, 7.17, 22.93], [3.74, 6.73, 21.5], [2.48, 9.08, 20.32], [0.94, 6.65, 20.54], [2.15, 4.42, 20.53], [6.01, 2.1, 31.57], [4.89, 4.36, 30.61], [3.19, 2.11, 30.37], [4.32, 11.15, 30.37], [6.02, 2.1, 29.2], [3.75, 0.97, 27.93], [3.76, 3.8, 27.96], [1.48, 2.66, 27.95], [6.02, 2.1, 26.67], [4.88, 4.37, 25.44], [3.18, 2.1, 25.44], [4.32, 11.16, 25.44], [6.02, 2.12, 24.11], [3.75, 1.01, 23.0], [3.76, 3.83, 22.92], [1.49, 2.67, 22.93], [6.03, 2.14, 21.49], [4.98, 4.4, 20.41], [3.25, 2.11, 20.53], [4.33, 11.18, 20.76], [1.48, 11.16, 31.57], [0.36, 2.1, 30.61], [9.98, 11.17, 30.37], [11.12, 8.88, 30.37], [1.49, 11.16, 29.2], [10.55, 10.03, 27.93], [10.56, 1.54, 27.96], [8.27, 0.39, 27.95], [1.49, 11.16, 26.67], [0.35, 2.1, 25.44], [9.98, 11.16, 25.44], [11.11, 8.9, 25.44], [1.48, 11.16, 24.12], [10.54, 10.0, 23.0], [10.55, 1.54, 22.97], [8.27, 0.41, 22.99], [1.47, 11.13, 21.51], [0.48, 2.04, 20.48], [9.95, 11.14, 20.72], [11.01, 8.88, 20.62]], "largest_force_eV_per_A": 0.077}, "run_times": ["structure search with the learned potential PET-MAD and D3 (190 atoms): 297 s on 16 vCPUs (AMD EPYC).", "r²SCAN+rVV10 relaxation of a slab in our DFT code, 6 runs (90 to 190 atoms): 450 to 4,255 s each on 16 vCPUs (AMD EPYC, Intel Xeon).", "r²SCAN+rVV10 single point of a slab in our DFT code, 2 runs (190 atoms): 2,122 to 3,006 s each on 60 vCPUs (Intel Xeon).", "r²SCAN+rVV10 single point of a slab in our DFT code (90 atoms): 398 s on 16 vCPUs (Intel Xeon).", "r²SCAN+rVV10 relaxation of a slab in our DFT code, 2 runs (100 atoms): 100 to 316 s each on 16 vCPUs (AMD EPYC, Intel Xeon).", "r²SCAN+rVV10 single point of a slab in our DFT code, 2 runs (100 atoms): 83 to 314 s each on 16 vCPUs (AMD EPYC, Intel Xeon)."]}